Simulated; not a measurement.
{"material": "amorphous SiO₂/largely crystalline HfO₂ with an oxide layer of 75% Ba and 25% Dy", "family": "dipole layers between amorphous silica and largely crystalline hafnia", "design": {"dopant": "Ba", "codopant": "Dy", "share": 25}, "added_cations_1e14_per_cm2": {"Ba": 5.44, "Dy": 1.81}, "method": "Learned potentials made this structure. NEP89 quenched the two films, and PET-MAD relaxed them, and then, with every mass set to 25 u, melted the middle of the stack at 5000 K, held it at 3200 K for 4.5 ps, cooled it to 1400 K in 9 ps and then to 100 K, and relaxed it. r²SCAN in our DFT code at 500 eV (PAW, Γ point, dipole correction) then relaxed it for up to 12 steps, towards 0.12 eV/Å. Atoms tagged 0 stayed where the potentials put them, and those tagged 2 moved as one body. The undoped stacks' and crystalline oxides' values were calculated beforehand in our DFT code, with the same PAW files. A threshold shift is the vacuum step of a blank, which is the same stack with a layer of HfO₂, less this stack's. The learned potential is poor for open 4f shells, so it melted Y in place of Dy, and only the DFT relaxation tells the two apart. There Dy is trivalent, with its 4f electrons held in the core, so their levels are left out of the gap.", "check_against_measurements": "This method missed its check: for six elements, differences between mean shifts were 0.32 V off, where 0.25 was allowed and predicting no change gives 0.44. That supports a large change's direction, and not its size. The other quantities are unchecked. No measured shift was compared for Ba. Measured with Dy alone, in other stacks: about −0.25 V from a 1 nm cap, of which an unknown share reached the interface (Van Elshocht et al., Journal of Vacuum Science and Technology B 27, 209, 2009).", "limits": "There is no silicon channel, gate metal or fixed charge, and the layer was put at the interface by hand. The potentials have no explicit long-range electrostatics. PET-MAD's energies favour large dipoles more than r²SCAN's do, so it probably exaggerates differences between layers. The slab's free faces can set its gap. The melt's height is fixed by an assumed volume for each oxide, which the added thickness mostly repeats.", "note": "This is one small glass. Its step scatters from glass to glass by 0.6 to 1.2 V, depending on the layer, so only the mean of many is a prediction. A state's shares are as our DFT code divides it among the atoms, and another division would give other shares.", "caution": "Some of these results are doubtful; see the notes after them.", "zero_of_the_shifts": "The blank only adds HfO₂ to HfO₂, which should shift nothing, yet its vacuum step lies 0.26 ± 0.05 V from that of the stack with no layer, for an unknown cause. So the zero of these shifts is unsure by about that much, and those from the blank were mostly more negative than the measured ones.", "threshold_shift_of_all_cells_V": {"mean": -1.202, "standard_error": 0.08, "cells": 128, "mean_from_the_stack_with_no_layer": -0.937}, "r2SCAN": {"vacuum_step_hafnia_less_silica_eV": 1.675, "slab_gap_eV": 2.208, "highest_filled_state_shares": {"O": 0.96, "Si": 0.0, "Hf": 0.04, "Ba": 0.0, "Dy": 0.0}, "lowest_empty_state_shares": {"O": 0.6, "Si": 0.39, "Hf": 0.0, "Ba": 0.01, "Dy": 0.0}, "threshold_shift_V": -2.641, "largest_force_left_eV_per_angstrom": 0.093, "dopants": {"Ba": {"effective_coordination_number": 5.75, "oxygen_bond_angstrom": 2.7, "share_of_its_oxygens_on_Si": 0.71, "share_of_its_oxygens_on_Hf": 0.46}, "Dy": {"effective_coordination_number": 5.97, "oxygen_bond_angstrom": 2.278, "share_of_its_oxygens_on_Si": 0.54, "share_of_its_oxygens_on_Hf": 0.54}}, "Si_O_Si_bridges": 39, "oxygens_on_one_Si": 18, "O_O_bonds": 0}, "HSE06_on_that_structure": {"vacuum_step_hafnia_less_silica_eV": 1.67, "slab_gap_eV": 3.119}, "structure_from_the_learned_potentials": {"cell_angstrom": [10.5, 10.5, 30.0], "elements": "O Si Si Si O O O Si O O O O O O O Si O O Si Si O O Si O O Si O O Si O Si O Si O Si O O O Si O O O O O Si Si O O O Si O O O O Si O O Si O O O O O Si O Si O Si Si Si O O O O Hf O O O Hf Hf O Hf O Hf Hf O O Hf O O O O Hf O O O O Hf Hf O O O Hf O O Hf O O O O Hf O Hf Hf O O Hf Hf Hf O O O O O O O O O Hf O O Hf Hf Hf Hf O O O O Hf O O O O O O Ba O O Ba O Dy O O O Ba Dy Ba O Ba Ba", "tags": "00010101100101010011101101110001011110000001000010010101011110101100010112121211111222221212111212222222112122211212121121221211112122121122211111111111111111111", "positions_angstrom": [[7.743, 0.365, 5.828], [9.655, 6.299, 8.446], [7.18, 1.645, 6.703], [8.615, 6.384, 11.445], [1.966, 5.513, 6.03], [2.426, 3.363, 9.94], [10.245, 7.582, 7.661], [2.697, 9.596, 10.587], [2.223, 0.669, 11.02], [6.762, 8.245, 5.633], [7.498, 1.3, 8.281], [8.953, 7.654, 12.383], [8.402, 5.485, 7.796], [6.066, 10.382, 12.911], [0.429, 5.288, 8.368], [9.362, 8.596, 13.681], [3.124, 0.401, 7.054], [3.268, 7.054, 7.792], [0.144, 5.124, 17.155], [5.514, 6.55, 11.452], [9.404, 5.118, 11.983], [9.973, 4.476, 6.076], [4.043, 6.074, 14.256], [5.847, 8.072, 11.793], [5.882, 6.712, 7.62], [2.07, 3.836, 15.215], [7.024, 5.908, 11.329], [6.983, 10.117, 10.426], [1.796, 0.036, 7.924], [5.55, 1.588, 6.503], [4.544, 6.226, 8.378], [9.592, 3.906, 17.188], [3.195, 3.532, 8.47], [9.202, 6.704, 9.932], [1.951, 8.276, 14.911], [2.846, 9.6, 14.802], [7.377, 0.354, 15.708], [1.057, 1.199, 8.818], [6.973, 10.341, 8.83], [4.412, 6.795, 5.494], [4.245, 4.676, 7.996], [9.366, 8.758, 5.642], [4.045, 2.17, 8.579], [3.569, 4.629, 14.915], [7.913, 9.271, 6.222], [8.308, 4.665, 6.398], [7.144, 5.593, 5.595], [2.264, 9.379, 8.969], [5.076, 6.617, 15.342], [2.872, 6.86, 6.214], [5.365, 10.351, 8.472], [4.729, 6.338, 10.011], [7.734, 9.245, 7.871], [2.13, 8.394, 11.422], [6.051, 6.814, 6.009], [0.292, 2.405, 11.137], [7.751, 3.126, 6.372], [8.835, 1.018, 16.25], [9.999, 6.248, 16.25], [2.698, 6.993, 14.121], [9.073, 1.98, 14.952], [1.903, 3.441, 7.458], [1.038, 4.222, 14.062], [0.908, 4.65, 6.935], [1.637, 4.528, 16.708], [5.745, 9.664, 11.506], [0.64, 10.018, 6.953], [0.274, 8.526, 6.462], [4.538, 0.976, 7.621], [1.5, 1.934, 10.237], [1.712, 7.989, 5.824], [9.186, 10.143, 13.147], [1.639, 7.954, 16.464], [2.217, 5.796, 22.685], [10.323, 2.166, 20.401], [10.19, 2.3, 22.478], [8.526, 9.045, 18.575], [2.218, 9.296, 22.688], [4.862, 2.502, 20.258], [4.694, 5.853, 20.415], [6.032, 4.214, 20.821], [9.808, 5.659, 20.377], [8.489, 8.267, 14.967], [3.683, 9.295, 24.085], [6.348, 0.552, 22.983], [7.463, 2.303, 22.686], [4.935, 5.801, 22.501], [6.348, 7.55, 22.984], [5.744, 6.243, 18.66], [4.978, 0.549, 24.458], [0.588, 5.652, 18.687], [7.794, 4.052, 24.502], [10.046, 9.231, 20.326], [3.498, 4.093, 20.714], [0.848, 4.121, 20.852], [7.46, 9.301, 22.688], [8.476, 1.622, 17.723], [3.683, 2.294, 24.085], [8.94, 2.3, 24.066], [10.232, 7.55, 24.433], [7.792, 0.553, 24.501], [10.189, 5.799, 22.478], [3.682, 5.795, 24.083], [4.935, 9.3, 22.502], [3.55, 7.638, 20.619], [7.695, 0.864, 13.695], [2.535, 7.544, 24.502], [0.875, 7.462, 20.756], [2.535, 4.045, 24.501], [4.979, 7.546, 24.459], [1.104, 0.545, 22.966], [10.113, 0.039, 16.32], [2.197, 7.63, 19.074], [1.103, 4.045, 22.964], [3.922, 3.235, 18.382], [2.535, 0.544, 24.506], [7.886, 3.729, 18.285], [8.94, 5.799, 24.066], [2.218, 4.078, 19.176], [3.212, 5.86, 18.716], [10.234, 4.047, 24.434], [6.063, 9.322, 18.799], [10.231, 0.55, 24.434], [4.979, 4.048, 24.46], [8.836, 7.509, 20.651], [4.936, 2.302, 22.502], [3.765, 0.791, 20.045], [0.647, 8.962, 18.689], [4.58, 9.48, 20.259], [3.454, 9.049, 18.539], [2.218, 2.294, 22.688], [7.284, 7.493, 19.291], [1.103, 7.546, 22.964], [8.939, 9.299, 24.066], [7.328, 0.43, 19.135], [7.462, 5.8, 22.687], [8.958, 3.695, 20.114], [8.342, 5.782, 18.86], [7.793, 7.55, 24.5], [6.348, 4.051, 22.984], [10.188, 9.3, 22.478], [6.178, 0.487, 20.836], [0.837, 0.41, 20.873], [8.932, 0.571, 20.273], [0.475, 8.422, 14.093], [7.586, 2.502, 12.738], [8.67, 4.512, 14.584], [4.319, 9.862, 10.814], [6.46, 2.28, 18.97], [5.32, 9.144, 15.799], [1.047, 2.462, 18.874], [4.807, 4.968, 17.088], [2.358, 2.291, 15.449], [6.746, 4.226, 16.762], [4.611, 5.907, 12.678], [8.494, 3.064, 10.588], [9.923, 8.396, 16.786], [1.463, 5.909, 11.928], [6.101, 7.514, 20.887], [2.175, 0.604, 17.575], [1.082, 0.995, 13.627]]}, "structure_after_r2SCAN": {"cell_angstrom": [10.5, 10.5, 30.0], "elements": "O Si Si Si O O O Si O O O O O O O Si O O Si Si O O Si O O Si O O Si O Si O Si O Si O O O Si O O O O O Si Si O O O Si O O O O Si O O Si O O O O O Si O Si O Si Si Si O O O O Hf O O O Hf Hf O Hf O Hf Hf O O Hf O O O O Hf O O O O Hf Hf O O O Hf O O Hf O O O O Hf O Hf Hf O O Hf Hf Hf O O O O O O O O O Hf O O Hf Hf Hf Hf O O O O Hf O O O O O O Ba O O Ba O Dy O O O Ba Dy Ba O Ba Ba", "tags": "00010101100101010011101101110001011110000001000010010101011110101100010112121211111222221212111212222222112122211212121121221211112122121122211111111111111111111", "positions_angstrom": [[7.743, 0.365, 5.828], [9.655, 6.299, 8.446], [7.18, 1.645, 6.703], [8.677, 6.258, 11.328], [1.966, 5.513, 6.03], [2.424, 3.378, 9.928], [10.245, 7.582, 7.661], [2.735, 9.588, 10.578], [2.406, 0.709, 10.923], [6.762, 8.245, 5.633], [7.498, 1.3, 8.281], [9.048, 7.394, 12.396], [8.402, 5.485, 7.796], [6.099, 10.275, 12.912], [0.429, 5.288, 8.368], [9.43, 8.497, 13.56], [3.124, 0.401, 7.054], [3.268, 7.054, 7.792], [0.325, 5.089, 16.685], [5.638, 6.498, 11.341], [9.487, 4.941, 11.655], [9.973, 4.476, 6.076], [4.146, 5.993, 14.018], [6.049, 7.996, 11.686], [5.882, 6.712, 7.62], [2.25, 3.733, 14.828], [7.095, 5.783, 11.169], [7.007, 10.131, 10.415], [1.796, 0.036, 7.924], [5.55, 1.588, 6.503], [4.544, 6.226, 8.378], [9.75, 3.899, 16.76], [3.195, 3.532, 8.47], [9.2, 6.817, 9.874], [2.096, 8.14, 14.701], [2.944, 9.48, 14.603], [7.607, 0.367, 15.656], [1.057, 1.199, 8.818], [6.973, 10.341, 8.83], [4.412, 6.795, 5.494], [4.245, 4.676, 7.996], [9.366, 8.758, 5.642], [4.045, 2.17, 8.579], [3.754, 4.511, 14.592], [7.913, 9.271, 6.222], [8.308, 4.665, 6.398], [7.144, 5.593, 5.595], [2.264, 9.379, 8.969], [5.194, 6.544, 15.069], [2.872, 6.86, 6.214], [5.365, 10.351, 8.472], [4.747, 6.363, 9.966], [7.734, 9.245, 7.871], [2.055, 8.466, 11.426], [6.051, 6.814, 6.009], [0.325, 2.29, 11.148], [7.751, 3.126, 6.372], [9.138, 0.992, 16.025], [10.196, 6.191, 15.738], [2.796, 6.888, 13.841], [9.291, 1.882, 14.66], [1.903, 3.441, 7.458], [1.254, 4.166, 13.663], [0.908, 4.65, 6.935], [1.8, 4.435, 16.281], [5.806, 9.588, 11.503], [0.64, 10.018, 6.953], [0.274, 8.526, 6.462], [4.538, 0.976, 7.621], [1.541, 1.92, 10.233], [1.712, 7.989, 5.824], [9.222, 9.987, 12.899], [1.886, 7.683, 16.234], [2.47, 5.72, 22.161], [10.506, 2.084, 19.877], [10.444, 2.225, 21.955], [8.79, 8.998, 18.153], [2.471, 9.221, 22.164], [5.075, 2.414, 19.749], [4.91, 5.783, 19.912], [6.293, 4.142, 20.215], [10.063, 5.638, 19.903], [8.52, 8.295, 14.841], [3.937, 9.219, 23.562], [6.601, 0.476, 22.46], [7.717, 2.227, 22.162], [5.189, 5.725, 21.978], [6.601, 7.474, 22.46], [5.987, 6.171, 18.158], [5.232, 0.473, 23.934], [0.8, 5.647, 18.183], [8.047, 3.976, 23.978], [10.284, 9.188, 19.859], [3.743, 4.006, 20.21], [1.091, 4.065, 20.332], [7.714, 9.226, 22.165], [8.924, 1.642, 17.499], [3.937, 2.219, 23.562], [9.194, 2.224, 23.542], [10.486, 7.475, 23.909], [8.046, 0.477, 23.977], [10.442, 5.724, 21.955], [3.936, 5.719, 23.56], [5.189, 9.225, 21.979], [3.769, 7.564, 20.082], [7.805, 0.736, 13.608], [2.789, 7.469, 23.978], [1.097, 7.361, 20.224], [2.789, 3.97, 23.978], [5.232, 7.471, 23.935], [1.357, 0.47, 22.443], [10.379, -0.033, 15.97], [2.426, 7.559, 18.512], [1.357, 3.969, 22.44], [4.1, 3.094, 17.891], [2.788, 0.469, 23.983], [8.073, 3.702, 17.935], [9.194, 5.723, 23.542], [2.414, 4.01, 18.696], [3.452, 5.756, 18.215], [10.487, 3.971, 23.911], [6.321, 9.232, 18.307], [10.484, 0.474, 23.91], [5.232, 3.973, 23.936], [9.052, 7.453, 20.188], [5.19, 2.226, 21.979], [4.003, 0.679, 19.549], [0.93, 8.967, 18.242], [4.83, 9.374, 19.768], [3.761, 8.941, 17.982], [2.472, 2.218, 22.164], [7.528, 7.426, 18.826], [1.356, 7.47, 22.44], [9.193, 9.224, 23.542], [7.57, 0.357, 18.666], [7.716, 5.725, 22.163], [9.185, 3.67, 19.689], [8.588, 5.744, 18.377], [8.047, 7.474, 23.977], [6.601, 3.975, 22.461], [10.442, 9.224, 21.955], [6.41, 0.395, 20.322], [1.073, 0.364, 20.336], [9.127, 0.483, 19.871], [0.541, 8.342, 14.018], [7.586, 2.335, 12.604], [8.712, 4.411, 14.338], [4.373, 9.697, 10.798], [6.662, 2.171, 18.432], [5.476, 9.011, 15.762], [1.237, 2.42, 18.361], [5.021, 4.827, 16.687], [2.535, 2.194, 15.046], [6.975, 4.116, 16.321], [4.723, 5.807, 12.477], [8.528, 2.875, 10.505], [10.143, 8.319, 16.478], [1.513, 5.795, 11.742], [6.312, 7.451, 20.375], [2.48, 0.587, 17.222], [1.174, 0.776, 13.486]]}, "notes_on_the_results": {"known_limit": "Where our DFT code holds a lanthanide's 4f shell in the core, it uses pslibrary's PAW files with an added f projector. That projector was set by agreement with VASP, so a repeat in VASP isn't wholly independent. "}, "run_times": ["melt and quench of 2 cells with the learned potential PET-MAD, 64 runs (161 atoms): 2,192 to 5,043 s each on 4 vCPUs (AMD EPYC, Intel Xeon).", "r²SCAN relaxation in our DFT code, 128 runs (161 atoms): 113 to 1,314 s each on 16 vCPUs (AMD EPYC, Intel Xeon).", "HSE06 single point in our DFT code, 4 runs (161 atoms): 537 to 1,134 s each on 16 vCPUs (AMD EPYC, Intel Xeon)."]}